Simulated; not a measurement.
{"formula": "ZrTi2Bi", "space_group": "Cmcm", "property": "orbital make-up of the electronic states", "method": {"name": "r²SCAN, with Löwdin's projections of the states", "program": "our DFT code", "known_error": "In our tests on 61 crystals, our DFT code and VASP agreed within 0.05 eV on a centre and 1 point on a share nine times in ten, but another choice of orbitals often changes a share by 10 to 60% of itself, and typically moves a centre by 0.1 eV, or by 0.3 for an early metal's d and 0.7 for a metal's p."}, "notes": ["Our DFT code projects the states on free atoms' orbitals, made orthogonal by Löwdin's method, and our own script averages over energy, so counts and shares are approximate.", "A shell's centre is the mean energy of the middle 80% of its filled states, over all its element's atoms, and its marks are the means around their 10% and 90% points. Its count includes its share of the bonds, so a formally empty shell has one too.", "Energies are from the Fermi level, and states are counted down to −17 eV. A shell may have gaps between its marks, so its centre is a mean and needn't be a level. Weight in a distant band can pull a mark far out, and the centre too.", "Densities of states are of both spins, and are converged to about 5%, except beside narrow peaks and in dips. Those at the Fermi level are averaged over about 0.1 eV, so beside a steep edge they take in its tail.", "The rest of the states lies in shells that aren't named, such as most elements' outer s, or in no orbital, as between the atoms. Most metals' empty p shells aren't projected on, so their neighbours' counts and shares take in part of that weight.", "These states are calculated without spin–orbit coupling, which would split Bi 6p."], "caution": "The crystal's structure or ground state is in some doubt; see the notes after the results.", "values": {"filled_shells": {"Zr 4d": {"electrons_per_atom": 3.2, "centre_eV": -2.12, "lower_mark_eV": -5.7, "upper_mark_eV": -0.6}, "Ti 3d": {"electrons_per_atom": 3.0, "centre_eV": -1.37, "lower_mark_eV": -3.0, "upper_mark_eV": -0.4}, "Bi 6s": {"electrons_per_atom": 1.6, "centre_eV": -12.13, "lower_mark_eV": -12.6, "upper_mark_eV": -10.3}, "Bi 6p": {"electrons_per_atom": 3.7, "centre_eV": -3.85, "lower_mark_eV": -5.3, "upper_mark_eV": -2.1}}, "states_at_the_fermi_level_per_eV_per_atom": 0.5, "mean_states_per_eV_per_atom_in_ranges_from_the_fermi_level": {"−1.5 to 0 eV": 0.91, "−0.3 to 0 eV": 0.41, "0 to 0.3 eV": 0.61, "0 to 1.5 eV": 1.06}, "shares_at_the_fermi_level_percent": {"Ti 3d": 49, "Zr 4d": 43, "Bi 6p": 3, "the rest": 5}, "states_at_the_fermi_level_per_eV_per_atom_of_its_element": {"Zr 4d": 0.86, "Ti 3d": 0.49, "Bi 6s": 0.003, "Bi 6p": 0.066}}, "structure": {"cell": {"a": 3.985, "b": 20.875, "c": 4.02}, "sites": [["Zr", "4c", 0, 0.2007, 0.25], ["Ti", "4c", 0, 0.5511, 0.25], ["Ti", "4c", 0, 0.9495, 0.25], ["Bi", "4c", 0, 0.3453, 0.25]], "relaxed_in": "r²SCAN", "starting_structure": "a calculated one from the Alexandria database"}, "ground_state": {"method": "r²SCAN", "program": "our DFT code", "energy_above_hull_meV_per_atom": 0, "magnetic_order": "antiferromagnetic"}, "notes_on_the_results": {"notes": ["Within 1.5 eV of the Fermi level the density of states, per eV and atom and averaged over about 0.1 eV, is highest (1.66) at the upper end of that range. Within 1.5 eV of the Fermi level it is lowest (0.40) at −0.15 eV.", "The remaining notes are on the crystal's structure and ground state.", "Only some starts reach its moments, and DFT often gives such a metal moments that the real one lacks, so this one's may not be real."]}, "run_times": {"this_property": ["Our DFT code, r²SCAN single point with density of states (16 atoms, 243 k-points, 1,088-point k-mesh for the density of states, spin-polarised): 1.9 min on 16 vCPUs (AMD EPYC)."]}}